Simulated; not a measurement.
{"formula": "SrMgPt2Ga2", "space_group": "P-3m1", "property": "Bader charges", "method": {"name": "r²SCAN, with Bader's analysis of the density", "program": "our DFT code", "known_error": "In our tests on over 100 crystals, our DFT code's and VASP's mean charges of an element differed by 0.01 e in the median, and by about 0.3 e at most, in perchlorates, where our DFT code's match a calculation with all the electrons."}, "notes": ["A Bader charge is not an oxidation state: in a salt it's usually smaller, and in an alloy it also counts how the atoms share the space.", "Our own script averages the atoms' charges, and gives any maximum of the density on a bond between two like atoms of a non-metal or metalloid to those atoms.", "Electrons between the atoms, as in an electride, count as an atom's unless the density has a maximum there.", "The values leave out spin–orbit coupling."], "structure": {"cell": {"a": 4.379, "c": 7.288}, "sites": [["Sr", "1a", 0, 0, 0], ["Mg", "1b", 0, 0, 0.5], ["Pt", "2d", "1/3", "2/3", 0.3171], ["Ga", "2d", "1/3", "2/3", 0.6884]], "relaxed_in": "r²SCAN", "starting_structure": "a calculated one from the Alexandria database"}, "values": {"mean_charges_e": {"Sr": 1.44, "Mg": 1.62, "Pt": -1.7, "Ga": 0.17}, "mean_basin_volumes_Å3": {"Sr": 19.6, "Mg": 5.6, "Pt": 30.0, "Ga": 17.9}}, "ground_state": {"method": "r²SCAN", "program": "our DFT code", "energy_above_hull_meV_per_atom": 0, "magnetic_order": "none"}, "run_times": {"this_property": ["Our DFT code, r²SCAN single point with Bader charges (6 atoms, 847 k-points): 17 s on 4 vCPUs (AMD EPYC)."]}}